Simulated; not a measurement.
{"formula": "Bi6Ti3TeO18", "space_group": "P1", "property": "point defect", "of": {"defect": "O vacancy", "site": ["O", "1a", 0.3886, 0.0427, 0.9122]}, "method": {"name": "DD-RSH-CAM supercell at one k-point, with the atoms held where r²SCAN left them after a search in PBEsol, and corrected for its size", "program": "Our DFT code for the hybrid's energies, with VASP 6.6.1 for the search and the defect's orbitals, our DFT code for the band gap and the permittivities, and pydefect 0.10.1 for the correction", "known_error": "Seven anion vacancies' levels were 0.2 eV from measured ones on average. Those checks against measurement, and any on this hybrid's levels in the notes, took its energies from VASP, and weren't repeated with our DFT code's, which are used here."}, "caution": "Some of these results are doubtful; see the notes after them.", "values": {"host_band_gap_eV": 4.41, "stable_charges": [2, 0], "further_charges_may_be_stable": true, "transition_levels": [{"charges": "+2/0", "above_valence_band_eV": 3.58, "below_conduction_band_eV": 0.82}]}, "structure": {"cell": {"a": 5.355, "b": 5.39, "c": 13.001, "alpha": 90.06, "beta": 101.88, "gamma": 90.17}, "sites": [["Bi", "1a", 0, 0, 0], ["Bi", "1a", 0.069, 0.4882, 0.2043], ["Bi", "1a", 0.2771, 0.4822, 0.6084], ["Bi", "1a", 0.4698, 0.5054, 0.0008], ["Bi", "1a", 0.6044, -0.0001, 0.2019], ["Bi", "1a", 0.7654, 0.0079, 0.6141], ["Ti", "1a", 0.1909, 0.0474, 0.4177], ["Ti", "1a", 0.3586, 0.0377, 0.7761], ["Ti", "1a", 0.8703, 0.5439, 0.7802], ["Te", "1a", 0.6909, 0.5577, 0.4242], ["O", "1a", 0.0495, 0.0741, 0.2794], ["O", "1a", 0.0679, 0.281, 0.7287], ["O", "1a", 0.1135, 0.7778, 0.7322], ["O", "1a", 0.2752, 0.2644, 0.098], ["O", "1a", 0.287, 0.7645, 0.0971], ["O", "1a", 0.3372, 0.0809, 0.5824], ["O", "1a", 0.3895, 0.3635, 0.4119], ["O", "1a", 0.3886, 0.0427, 0.9122], ["O", "1a", 0.4837, 0.8557, 0.4077], ["O", "1a", 0.5686, 0.3401, 0.7514], ["O", "1a", 0.6441, 0.84, 0.7543], ["O", "1a", 0.6802, 0.5479, 0.2782], ["O", "1a", 0.6973, 0.5858, 0.5755], ["O", "1a", 0.7744, 0.2676, 0.0978], ["O", "1a", 0.7858, 0.7655, 0.0991], ["O", "1a", 0.9228, 0.287, 0.4628], ["O", "1a", 0.9734, 0.5407, 0.9157], ["O", "1a", 0.9861, 0.7785, 0.452]], "relaxed_in": "r²SCAN", "starting_structure": "a guess, made by putting other elements into another crystal's structure, and relaxing or resizing it with learned potentials"}, "ground_state": {"method": "r²SCAN", "program": "our DFT code", "energy_above_hull_meV_per_atom": 0, "magnetic_order": "none"}, "notes_on_the_results": {"notes": ["Charges from +2 to 0 were calculated, in a supercell of 112 atoms whose images lie 10.8 Å apart. There, at one mean-value k-point, away from Γ, VASP relaxed seven defect structures with PBEsol, and then, with r²SCAN, the best at each charge that the defect held. A relaxation stops, often at its first step in the second functional, once it is predicted to gain under 4 meV more in the first or 8 meV in the second, and that gain is counted. One that runs out of steps may have up to 50 meV left. The size correction (after Kumagai and Oba) uses a static permittivity of 50 to 73 by axis. Of three sites it is on the one that is lowest at a charge of +2, by 0.52 and 0.64 eV in PBEsol. Its other charges were started only there, and on another site its levels may differ. Of the 18 sites that O has, only three were calculated.", "VASP then ran DD-RSH-CAM on four of the defect's structures and on the perfect cell, with the atoms held. Those are the states that were stable in r²SCAN or might become so, and the hybrid hasn't tested any other charge. The valence-band top is the perfect cell's highest level, moved by r²SCAN's step from its k-point to the true top, and the gap of 4.4 eV is DD-RSH-CAM's by our DFT code. These values leave out spin–orbit coupling, which narrows the ground state's gap by 0.03 eV. DD-RSH-CAM's share of exact exchange falls from 100% at short range to 17% at long range, which is the inverse of the crystal's electronic permittivity, and is half way between at 0.3 Å. Where a band edge is made of d levels whose shell isn't full, DD-RSH-CAM's gap can be far too wide: by 1 to 3 eV in the monoxides from MnO to NiO (Liu et al., 2020, J. Phys.: Condens. Matter 32, 015502). In our tests it is 0.7 eV too wide in TiO₂, whose shell is empty, and in LiCoO₂, whose cobalt has no moment, it is 6.5 eV where HSE06 gives 4.2. Our DFT code then ran each of VASP's DD-RSH-CAM supercells again, with its own PAW files, starting from VASP's spins, and sought no other spin. The hybrid's energies and forces, the potentials for its size corrections and the perfect cell's levels are all our DFT code's. VASP's runs give only the shapes and heights of the defect's orbitals, which decide whether a state counts, and the atoms' shares of the spin.", "As the Fermi level rises through the gap, the defect's charge goes from +2 to 0. (+2/0) lies 3.58 eV above the valence-band top and 0.82 eV below the conduction-band bottom. It takes more than one electron at once, but there the charge +1 lies 0.02 eV higher, so near that a negative U isn't shown. No negative state was found to be stable in the gap.", "Counting from the valence-band top, the study from r²SCAN's energies, in HSE06's gap of 3.7 eV, has (+2/0) at 3.22 eV. That puts (+2/0) 0.53 eV below HSE06's conduction-band bottom.", "At a charge of +2, its nearest Ti (at first 1.74 Å away) moves about 0.6 Å outwards. At a charge of 0, its nearest Ti (at first 1.74 Å away) moves about 0.3 Å outwards.", "At a charge of +2, DD-RSH-CAM leaves a force of 1.4 eV/Å, net of any in the perfect cell, on an atom, so that state might gain up to some tenths of an eV by relaxing.", "No run was made at a negative charge, since the search stops where PBEsol shows no level of the defect's own for more electrons, so such a state isn't ruled out.", "The remaining notes are on the crystal's structure and ground state.", "Without spin–orbit coupling, a wide gap in r²SCAN of an oxide of Bi is typically within about 10% of the measured edge of absorption."]}, "run_times": {"this_property": ["Our DFT code, r²SCAN DFPT permittivity and Born charges with their ground state (28 atoms, 40 k-points, further k-points of its own for the field's response): 35 s on 16 vCPUs (AMD EPYC).", "Our DFT code, RPA@r²SCAN dielectric matrix at one q-point with its ground state (28 atoms, 2 k-points, 1,532 empty bands, 150 eV screening cutoff): 99 s on 16 vCPUs (Intel Xeon).", "Our DFT code, DD-RSH-CAM single point (28 atoms, 30 k-points): 5.5 min on 16 vCPUs (AMD EPYC).", "Our DFT code, DD-RSH-CAM's screened stand-in single point with band energies (28 atoms, 30 k-points, bands at 5 k-points): 9.8 min on 16 vCPUs (AMD EPYC).", "Our DFT code, r²SCAN single point (28 atoms, 30 k-points): 14 s on 16 vCPUs (AMD EPYC).", "Our DFT code, HSE06 single point with band energies (28 atoms, 30 k-points, bands at 5 k-points): 8.2 min on 16 vCPUs (AMD EPYC).", "Our DFT code, r²SCAN single point with band energies (28 atoms, 60 k-points, bands at 4 k-points): 24 s on 16 vCPUs (AMD EPYC).", "Our DFT code, r²SCAN DFPT Γ-point phonons, permittivity and Born charges with their ground state (28 atoms, 40 k-points, further k-points of its own for the field's response): 3.9 min on 16 vCPUs (AMD EPYC).", "Our DFT code, r²SCAN DFPT Γ-point phonons with their ground state (28 atoms, 168 k-points): 23 min on 16 vCPUs (AMD EPYC).", "pydefect, finite-size charge corrections, 17 runs: 2 to 6 s each on 4 vCPUs, summing to 45 s.", "Our DFT code, DD-RSH-CAM single point of a supercell, 5 runs (1 k-point): from 7.0 min (111 atoms) to 23 min (111 atoms, spin-polarised) on 4 vCPUs (Intel Xeon), summing to 74 min.", "Its runs, timed or not, include those on the perfect crystal, and the semilocal search for the defect's structures."]}}